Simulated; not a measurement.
{"material": "Hf0.25Zr0.75O2 with uncompensated vacancies on 1.56% of the O sites, stress-free", "series": ["Hf0.25Zr0.75O2 with n uncompensated anion vacancies, in a cell of 32 formula units, stress-free: the number n changes", "Fluorite oxides with 1 uncompensated anion vacancy, in a cell of 32 formula units, stress-free: the host changes"], "method": "Plane-wave PAW DFT in our DFT code, with static nuclei, in a neutral periodic cell of 32 formula units, Zr24Hf8O63. Structures were searched with the learned potential PET-MAD, which also proposed the steps, and relaxed on r²SCAN+rVV10's forces at the k-point (¼, ¼, ¼). Values in r²SCAN, PBEsol and LDA are each relaxed again in that functional, on its own lattice, and HSE06's are single points on the r²SCAN+rVV10 structures. Energies, gaps and charges are taken on four k-points that include Γ, after a search for lower electronic states, which also tries spin in the main method, and in the others if the gap is narrow. A gap is between the last filled and the first empty level there, a defect's included. The smooth cutoff is centred at 570 eV, or 510 eV in HSE06. The cell's edges are free and its angles held, but for the monoclinic phase's own. The polar phase's long axis is a, its polar and spacer layers alternate along b, and its polar axis is c. Space groups are those of the pure oxides. Each phase was tested for a plateau by relaxing its atoms further, towards 0.001 eV/Å, and then its cell if they moved, and any fall of over 0.5 meV per formula unit was kept. The cations are in one fixed quasi-random arrangement. Coordinations are Hoppe's effective ones, with their weighted bond lengths. Uncompensated vacancies were put in one at a time, and r²SCAN+rVV10 tried each on every distinct site of each stress-free phase. The search for the tetragonal phase leans against forms in which Hf and Zr lose their eighth bond, and of two searches for a sevenfold phase, one that keeps it whole is preferred to one that half collapses. Two cells' levels are lined up by the mean electrostatic potential at their O atoms. There is no vibrational, surface or interface energy.", "known_errors": ["The checks against measurements give mean differences, for r²SCAN+rVV10 unless another method is named. Our marks were set beforehand. A value's is in brackets, and changes between compositions or stresses have to be within 50% of their size, with 80% going the right way.", "The polar phase's lattice constants, against measured ones of HfO2 with Ce, Y or Zr and of ZrO2: 0.6% off on 16 values (mark 1%). This met our marks.", "The HSE06 gap, against a film of Hf0.5Zr0.5O2: 6% too high on 1 value (mark 10%). This met our marks.", "The tetragonal phase's energy over the monoclinic's at 0 K, against the heats of that change in hot HfO2 and ZrO2: 28% too high on 2 values (mark 30%); the change is 98% off. This missed our marks.", "Whether the dopants with which one lab found a high remanent polarisation (Y, La, Sr, Ba, Nd, Sm and Er) favour polar over monoclinic HfO2, at 6.25%, more than those with a low one (Al, Ga, In, Mg, Co and Ni): 42 of 42 pairs go the right way. This met our marks. The order within either group wasn't tested.", "Which way HfO2's phases move with more Y, Sr, Ba, Mg or Ce, against experiment: 5 of 6 go the right way. This met our marks. The wrong one is Mg's.", "Other dopants weren't checked, nor the effects of vacancies or strain.", "VASP's r²SCAN+rVV10 differs by 6% on 23 energies (of 36 meV per formula unit on average).", "In undoped crystals, on 33 energies (of 47 meV per formula unit on average), the differences from the RPA are 6% for r²SCAN+rVV10, 33% for r²SCAN, 13% for PBEsol, 35% for LDA and 50% for HSE06.", "A doped cell's stress-free phases are searched twice, the second time harder. So a lower form may remain.", "Another quasi-random arrangement of the dopants changed 84 energies between phases by 24% on average, and 28 meV per formula unit at most."], "energy_over_the_polar_phase_meV_per_formula_unit": {"monoclinic (P2₁/c)": {"r²SCAN+rVV10": -30.1, "r²SCAN": -46.4, "PBEsol": -47.9, "LDA": -35.0, "HSE06": -57.5, "methods_agree_on_the_sign": "yes"}, "antipolar orthorhombic (Pbca)": {"r²SCAN+rVV10": -16.2, "r²SCAN": -12.5, "PBEsol": -13.8, "LDA": -15.7, "HSE06": -10.2, "methods_agree_on_the_sign": "yes"}, "tetragonal (P4₂/nmc)": {"r²SCAN+rVV10": 37.5, "r²SCAN": 40.5, "PBEsol": 36.4, "LDA": 22.7, "HSE06": 39.6, "methods_agree_on_the_sign": "yes"}}, "lowest_of_these": {"r²SCAN+rVV10": "monoclinic", "r²SCAN": "monoclinic", "PBEsol": "monoclinic", "LDA": "monoclinic", "HSE06": "monoclinic"}, "changes": {"from": "Hf0.25Zr0.75O2, stress-free", "the monoclinic (P2₁/c) phase's energy over the polar phase's, in meV per formula unit": {"r²SCAN+rVV10": 6.3, "r²SCAN": 6.5, "PBEsol": 6.6, "LDA": 6.7, "HSE06": 6.4, "methods_agree_on_the_sign": "yes"}, "the antipolar orthorhombic (Pbca) phase's energy over the polar phase's, in meV per formula unit": {"r²SCAN+rVV10": -0.9, "r²SCAN": -1.0, "PBEsol": -1.2, "LDA": -1.2, "HSE06": -1.2, "methods_agree_on_the_sign": "too close to tell"}, "the tetragonal (P4₂/nmc) phase's energy over the polar phase's, in meV per formula unit": {"r²SCAN+rVV10": -2.8, "r²SCAN": -2.8, "PBEsol": -1.8, "LDA": -1.9, "HSE06": -3.2, "methods_agree_on_the_sign": "too close to tell"}, "the polar phase's gap, in eV": {"r²SCAN+rVV10": -2.76, "r²SCAN": -2.78, "PBEsol": -2.56, "LDA": -2.61, "HSE06": -3.26, "methods_agree_on_the_sign": "yes"}, "the polar phase's last filled and first empty levels, in eV": {"HSE06": [3.05, -0.2]}}, "phases": {"polar orthorhombic (Pca2₁)": {"search": "The last vacancy had 64 distinct sites, and r²SCAN+rVV10 refined 6.", "r²SCAN+rVV10": {"a_b_c_A": [5.26, 5.051, 5.064], "volume_per_cation_site_A3": 33.63, "by_element": {"Hf": {"coordination": 6.8, "bond_A": 2.133, "bader_charge_e": 2.73}, "Zr": {"coordination": 6.6, "bond_A": 2.145, "bader_charge_e": 2.64}, "O": {"coordination": 3.4, "bond_A": 2.14, "bader_charge_e": -1.35}}, "mean_anion_shifts_from_fluorite_A": {"tetragonal_along_a": 0.361, "polar_along_c": 0.297, "antipolar_along_c": 0.291}, "rms_shift_from_the_pure_phase_A": 0.03}, "r²SCAN": {"a_b_c_A": [5.274, 5.062, 5.08]}, "PBEsol": {"a_b_c_A": [5.248, 5.043, 5.054]}, "LDA": {"a_b_c_A": [5.204, 5.007, 5.012]}, "gap_eV": {"r²SCAN+rVV10": 1.73, "r²SCAN": 1.7, "PBEsol": 1.39, "LDA": 1.36, "HSE06": 2.36}, "lowest_sites_found": [{"what": "anion vacancy", "bonded_sites": ["Zr", "Zr", "Zr", "Zr"]}]}, "monoclinic (P2₁/c)": {"search": "The last vacancy had 64 distinct sites, and r²SCAN+rVV10 refined 6.", "r²SCAN+rVV10": {"a_b_c_A": [5.268, 5.115, 5.224], "angles_deg": [90.0, 90.0, 99.1], "volume_per_cation_site_A3": 34.75, "by_element": {"Hf": {"coordination": 6.8, "bond_A": 2.13, "bader_charge_e": 2.72}, "Zr": {"coordination": 6.6, "bond_A": 2.139, "bader_charge_e": 2.63}, "O": {"coordination": 3.4, "bond_A": 2.137, "bader_charge_e": -1.35}}}, "r²SCAN": {"a_b_c_A": [5.313, 5.143, 5.216], "angles_deg": [90.0, 90.0, 99.4]}, "PBEsol": {"a_b_c_A": [5.279, 5.118, 5.206], "angles_deg": [90.0, 90.0, 99.5]}, "LDA": {"a_b_c_A": [5.22, 5.073, 5.176], "angles_deg": [90.0, 90.0, 99.4]}, "gap_eV": {"r²SCAN+rVV10": 1.62, "r²SCAN": 1.61, "PBEsol": 1.22, "LDA": 1.16, "HSE06": 2.26}, "last_filled_and_first_empty_levels'_shifts_from_the_polar_phase_eV": {"HSE06": [-0.06, -0.16]}, "lowest_sites_found": [{"what": "anion vacancy", "bonded_sites": ["Zr", "Zr", "Zr", "Zr"]}]}, "antipolar orthorhombic (Pbca)": {"search": "The last vacancy had 64 distinct sites, and r²SCAN+rVV10 refined 6.", "r²SCAN+rVV10": {"a_b_c_A": [5.25, 5.022, 5.065], "volume_per_cation_site_A3": 33.39, "by_element": {"Hf": {"coordination": 6.9, "bond_A": 2.136, "bader_charge_e": 2.73}, "Zr": {"coordination": 6.7, "bond_A": 2.147, "bader_charge_e": 2.64}, "O": {"coordination": 3.4, "bond_A": 2.142, "bader_charge_e": -1.35}}}, "r²SCAN": {"a_b_c_A": [5.259, 5.037, 5.08]}, "PBEsol": {"a_b_c_A": [5.241, 5.015, 5.055]}, "LDA": {"a_b_c_A": [5.203, 4.978, 5.013]}, "gap_eV": {"r²SCAN+rVV10": 1.75, "r²SCAN": 1.72, "PBEsol": 1.37, "LDA": 1.33, "HSE06": 2.38}, "last_filled_and_first_empty_levels'_shifts_from_the_polar_phase_eV": {"HSE06": [-0.05, -0.03]}, "lowest_sites_found": [{"what": "anion vacancy", "bonded_sites": ["Zr", "Zr", "Zr", "Zr"]}]}, "tetragonal (P4₂/nmc)": {"search": "The last vacancy had 60 distinct sites, and r²SCAN+rVV10 refined 6.", "r²SCAN+rVV10": {"a_b_c_A": [5.19, 5.071, 5.071], "volume_per_cation_site_A3": 33.36, "by_element": {"Hf": {"coordination": 6.6, "bond_A": 2.141, "bader_charge_e": 2.74}, "Zr": {"coordination": 6.6, "bond_A": 2.155, "bader_charge_e": 2.65}, "O": {"coordination": 3.3, "bond_A": 2.151, "bader_charge_e": -1.36}}, "rms_shift_from_the_pure_phase_A": 0.04, "share_of_Hf_and_Zr_with_eight_bonds_of_those_that_vacancies_allow": 1}, "r²SCAN": {"a_b_c_A": [5.215, 5.082, 5.082]}, "PBEsol": {"a_b_c_A": [5.171, 5.061, 5.061]}, "LDA": {"a_b_c_A": [5.106, 5.022, 5.022]}, "gap_eV": {"r²SCAN+rVV10": 1.61, "r²SCAN": 1.63, "PBEsol": 1.29, "LDA": 1.15, "HSE06": 2.26}, "last_filled_and_first_empty_levels'_shifts_from_the_polar_phase_eV": {"HSE06": [0.22, 0.12]}, "lowest_sites_found": [{"what": "anion vacancy", "bonded_sites": ["Zr", "Zr", "Zr", "Zr"]}]}, "non-polar orthorhombic (Pbcn)": {"search": "The last vacancy had 64 distinct sites, and r²SCAN+rVV10 refined 6.", "not_found": "In r²SCAN+rVV10 it relaxed to a structure nearer to the polar phase. It ended 0.03 Å rms from the pure polar phase, with 0 atoms over 0.7 Å from its sites, and 2% of the way to the antipolar phase. That end lies at +0.5 meV per formula unit from the polar phase."}}, "r²SCAN+rVV10_structure_of_the_polar_phase": {"cell_A": [[10.519, 0.0, 0.0], [0.0, 10.101, 0.0], [0.0, 0.0, 10.128]], "fractional_positions": {"Hf": "0.0165 0.0104 0.9994; 0.9837 0.2408 0.7502; 0.2655 0.7407 0.5002; 0.4834 0.2404 0.2502; 0.4841 0.2415 0.7506; 0.5170 0.5080 0.0005; 0.7341 0.0092 0.7505; 0.7665 0.2407 0.9986", "Zr": "0.0153 0.0078 0.4996; 0.9846 0.2415 0.2497; 0.0134 0.5097 0.0008; 0.0160 0.5088 0.4996; 0.9866 0.7411 0.2469; 0.9843 0.7431 0.7507; 0.2338 0.0086 0.2495; 0.2347 0.0089 0.7497; 0.2659 0.2427 0.9995; 0.2655 0.2413 0.5002; 0.2346 0.5088 0.2500; 0.2340 0.5086 0.7507; 0.2658 0.7415 0.9995; 0.5160 0.0099 0.9988; 0.5152 0.0085 0.5002; 0.5150 0.5081 0.5008; 0.4846 0.7412 0.2505; 0.4850 0.7412 0.7499; 0.7344 0.0083 0.2490; 0.7654 0.2404 0.5011; 0.7324 0.5057 0.2512; 0.7338 0.5078 0.7516; 0.7664 0.7434 0.0015; 0.7664 0.7412 0.4988", "O": "0.1326 0.1462 0.1247; 0.1165 0.1443 0.3752; 0.1327 0.1451 0.6259; 0.1161 0.1455 0.8750; 0.0621 0.4143 0.1854; 0.1845 0.4107 0.4325; 0.0662 0.4096 0.6824; 0.1847 0.4128 0.9352; 0.1321 0.6450 0.1256; 0.1183 0.6451 0.3768; 0.1339 0.6451 0.6257; 0.1161 0.6452 0.8758; 0.0648 0.9138 0.1799; 0.1841 0.9098 0.4319; 0.0658 0.9109 0.6824; 0.1843 0.9123 0.9327; 0.3840 0.1059 0.1256; 0.3666 0.1057 0.3753; 0.3840 0.1067 0.6258; 0.3676 0.1069 0.8747; 0.3147 0.3382 0.1834; 0.4348 0.3389 0.4305; 0.3171 0.3396 0.6825; 0.4346 0.3405 0.9306; 0.3851 0.6053 0.1251; 0.3659 0.6059 0.3759; 0.3828 0.6061 0.6253; 0.3674 0.6051 0.8761; 0.3154 0.8387 0.1823; 0.4334 0.8388 0.4322; 0.3154 0.8396 0.6806; 0.4340 0.8402 0.9315; 0.6337 0.1464 0.1253; 0.6158 0.1444 0.3746; 0.6330 0.1445 0.6264; 0.6177 0.1469 0.8746; 0.5632 0.4091 0.1815; 0.6848 0.4105 0.4340; 0.5664 0.4099 0.6826; 0.6831 0.4095 0.9327; 0.6381 0.6405 0.1253; 0.6159 0.6441 0.3762; 0.6337 0.6442 0.6262; 0.6157 0.6440 0.8765; 0.5665 0.9096 0.1803; 0.6835 0.9103 0.4315; 0.5661 0.9117 0.6833; 0.6855 0.9147 0.9320; 0.8826 0.1053 0.1239; 0.8660 0.1056 0.3747; 0.8830 0.1048 0.6262; 0.8670 0.1055 0.8746; 0.8175 0.3424 0.1759; 0.9337 0.3391 0.4318; 0.8165 0.3386 0.6834; 0.9343 0.3380 0.9307; 0.8680 0.6050 0.3689; 0.8833 0.6051 0.6265; 0.8663 0.6038 0.8841; 0.8157 0.8355 0.1841; 0.9336 0.8386 0.4347; 0.8147 0.8395 0.6837; 0.9347 0.8420 0.9317"}}, "run_times": ["one phase's search with PET-MAD, and its r²SCAN+rVV10 relaxations in our DFT code, 5 runs (96 atoms): 59 to 86 s each on 4 vCPUs (AMD EPYC).", "r²SCAN+rVV10 single points in our DFT code with a vacancy on each distinct site, and relaxations with steps from PET-MAD, 5 runs (95 atoms): 2,212 to 3,475 s each on 4 vCPUs (AMD EPYC).", "tighter r²SCAN+rVV10 relaxations of the phases in our DFT code, 4 runs (95 atoms): 65 to 91 s each on 8 vCPUs (Intel Xeon).", "r²SCAN+rVV10 single points in our DFT code, with a search for lower electronic states and Bader charges (95 atoms): 1,324 s on 16 vCPUs (AMD EPYC).", "the phases, bands and saddle relaxed again in r²SCAN, in our DFT code, with steps from PET-MAD (95 atoms): 4,801 s on 8 vCPUs (AMD EPYC).", "tighter r²SCAN relaxations of the phases in our DFT code (95 atoms): 195 s on 8 vCPUs (AMD EPYC).", "r²SCAN single points in our DFT code, with a search for lower electronic states (95 atoms): 322 s on 16 vCPUs (AMD EPYC).", "the phases, bands and saddle relaxed again in PBEsol, in our DFT code, with steps from PET-MAD (95 atoms): 1,643 s on 8 vCPUs (AMD EPYC).", "tighter PBEsol relaxations of the phases in our DFT code (95 atoms): 199 s on 8 vCPUs (AMD EPYC).", "PBEsol single points in our DFT code, with a search for lower electronic states (95 atoms): 76 s on 16 vCPUs (AMD EPYC).", "the phases, bands and saddle relaxed again in LDA, in our DFT code, with steps from PET-MAD (95 atoms): 2,454 s on 8 vCPUs (AMD EPYC).", "tighter LDA relaxations of the phases in our DFT code (95 atoms): 160 s on 8 vCPUs (Intel Xeon).", "LDA single points in our DFT code, with a search for lower electronic states (95 atoms): 70 s on 16 vCPUs (AMD EPYC).", "HSE06 single points in our DFT code, with a search for lower electronic states (95 atoms): 75 s on one H200."]}